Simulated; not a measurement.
{"formula": "NaMg3Al6Si6O18(BO3)3(OH)4", "space_group": "R3m", "property": "spin–orbit splittings at the band edges", "method": {"name": "r²SCAN with spin–orbit coupling", "program": "dft", "known_error": "In our tests on 11 semiconductors with no atom heavier than tellurium, r²SCAN's split-off energies were typically 5% under the measured ones (in Carrier and Wei, arXiv:cond-mat/0403409), while its gaps are usually too narrow, and its spin splittings have had only one test against measurement (Sakano et al., arXiv:1205.3005)."}, "notes": ["The bands, and so the gap, were made self-consistent with spin–orbit coupling, with no atom moved.", "Coordinates of k are in the reciprocal axes of the conventional cell.", "The remaining notes are on the crystal's structure and ground state.", "The gap in r²SCAN is typically 20 to 30% too narrow, by our tests."], "structure": {"cell": {"a": 15.968, "c": 7.185}, "sites": [["Na", "3a", 0, 0, 0.0007], ["Mg", "9b", 0.0632, 0.9368, 0.6303], ["Al", "18c", 0.0352, 0.405, 0.3109], ["H", "3a", 0, 0, 0.3476], ["H", "9b", 0.1346, 0.8654, 0.8797], ["Si", "18c", 0.0018, 0.1923, 0.259], ["B", "9b", 0.2233, 0.7767, 0.47], ["O", "3a", 0, 0, 0.4801], ["O", "9b", 0.0925, 0.9075, 0.1688], ["O", "9b", 0.1351, 0.8649, 0.7453], ["O", "9b", 0.2405, 0.7595, 0.8562], ["O", "9b", 0.2716, 0.7284, 0.4459], ["O", "18c", 0.0093, 0.1984, 0.4809], ["O", "18c", 0.0483, 0.3811, 0.8422], ["O", "18c", 0.1228, 0.3952, 0.4809]], "relaxed_in": "r²SCAN", "starting_structure": "a calculated one from the Materials Cloud three-dimensional crystals database, as copied in the data set Massive Atomic Diversity"}, "values": {"r²SCAN_gap_without_the_coupling_eV": 5.62, "r²SCAN_gap_with_the_coupling_eV": 5.62, "valence_top_at": "zone-boundary point k = (0, 1, 0.5)", "conduction_bottom_at": "Γ", "valence_spin_splitting_meV": 0, "valence_spin_splitting_coefficient_α_eV_Å": "under 0.05", "conduction_spin_splitting_meV": 0, "conduction_spin_splitting_coefficient_α_eV_Å": "under 0.05"}, "ground_state": {"method": "r²SCAN", "program": "dft", "energy_above_hull_meV_per_atom": 0, "magnetic_order": "none"}, "notes_on_the_results": {"notes": ["Without the coupling, the valence edge at the zone-boundary point k = (0, 1, 0.5) has three levels within 265 meV. With it, the second pair of levels there lies 265 meV lower than the first, and the third 266 meV lower. The closest fit to one threefold level has a split-off energy of under 1 meV. That doesn't count as a value, since unrelated levels can fit so small an energy by chance.", "Without the coupling, the conduction edge isn't a threefold level that lies clear of the other bands, so it gets no split-off energy.", "Spins at the valence edge: the band's two branches lie within 1 meV of each other. Near the zone-boundary point k = (0, 1, 0.5) they have no splitting that is linear in k, or one with a coefficient under 0.05 eV Å.", "Spins at the conduction edge: the band's two branches lie within 1 meV of each other. Near Γ they have no splitting that is linear in k, or one with a coefficient under 0.05 eV Å."]}, "run_times": {"this_property": ["r²SCAN+SOC single point with band energies (54 atoms, 28 k-points, with a search for the band edges over many further k-points): 2.1 min on 16 vCPUs (AMD EPYC)."]}}